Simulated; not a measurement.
{"formula": "Na2S4O6·2H2O", "space_group": "C2", "property": "orbital make-up of the electronic states", "method": {"name": "r²SCAN, with Löwdin's projections of the states", "program": "our DFT code", "known_error": "In our tests on 61 crystals, our DFT code and VASP agreed within 0.05 eV on a centre and 1 point on a share nine times in ten, but another choice of orbitals often changes a share by 10 to 60% of itself, and typically moves a centre by 0.1 eV, or by 0.3 for an early metal's d and 0.7 for a metal's p."}, "notes": ["Our DFT code projects the states on free atoms' orbitals, made orthogonal by Löwdin's method, and our own script averages over energy, so counts and shares are approximate.", "A shell's centre is the mean energy of the middle 80% of its filled states, over all its element's atoms, and its marks are the means around their 10% and 90% points. Its count includes its share of the bonds, so a formally empty shell has one too.", "What a shell has below the lowest energy that is counted, as in the 2s bands of N, O and F, is left out, so its count can be short.", "Energies are from the valence-band top, and states are counted down to −12 eV. A shell may have gaps between its marks, so its centre is a mean and needn't be a level. Weight in a distant band can pull a mark far out, and the centre too.", "The shares of the highest filled and the lowest empty state are means over any states that are degenerate with them. Those within 0.3 eV can differ, since a flatter band nearby can outweigh that state.", "The rest of the states lies in shells that aren't named, such as most elements' outer s, or in no orbital, as between the atoms. Most metals' empty p shells aren't projected on, so their neighbours' counts and shares take in part of that weight.", "The remaining notes are on the crystal's structure and ground state.", "The gap in r²SCAN is typically 20 to 30% too narrow, by our tests."], "values": {"filled_shells": {"H 1s": {"electrons_per_atom": 0.3, "centre_eV": -7.22, "lower_mark_eV": -7.8, "upper_mark_eV": -4.2}, "S 3p": {"electrons_per_atom": 2.7, "centre_eV": -3.45, "lower_mark_eV": -7.3, "upper_mark_eV": -0.2}, "O 2p": {"electrons_per_atom": 4.9, "centre_eV": -3.51, "lower_mark_eV": -7.2, "upper_mark_eV": -1.2}}, "shares_within_0.3_eV_of_the_valence_band_top_percent": {"S 3p": 69, "O 2p": 25, "the rest": 6}, "shares_within_0.3_eV_of_the_conduction_band_bottom_percent": {"S 3p": 77, "O 2p": 5, "the rest": 18}, "shares_of_the_highest_filled_state_percent": {"S 3p": 73, "O 2p": 21, "the rest": 6}, "shares_of_the_lowest_empty_state_percent": {"S 3p": 78, "O 2p": 4, "the rest": 18}}, "structure": {"cell": {"a": 14.514, "b": 6.331, "c": 5.42, "beta": 105.7}, "sites": [["Na", "4c", 0.2278, 0, 0.4784], ["H", "4c", 0.086, 0.6464, 0.258], ["H", "4c", 0.0975, 0.6559, 0.5519], ["S", "4c", 0.0234, 0.085, 0.8414], ["S", "4c", 0.1343, 0.3193, 0.9168], ["O", "4c", 0.0892, 0.5271, 0.8836], ["O", "4c", 0.1245, 0.7058, 0.4171], ["O", "4c", 0.1813, 0.2672, 0.7183], ["O", "4c", 0.193, 0.2801, 0.1767]], "relaxed_in": "r²SCAN", "starting_structure": "a calculated one from the Materials Project"}, "ground_state": {"method": "r²SCAN", "program": "our DFT code", "energy_above_hull_meV_per_atom": 40, "magnetic_order": "none"}, "run_times": {"this_property": ["Our DFT code, r²SCAN single point with density of states (18 atoms, 5×5×5 k-mesh, 1,100-point k-mesh for the density of states): 48 s on 16 vCPUs (AMD EPYC)."]}}